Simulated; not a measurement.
{"property": "how strain changes a hop's barrier", "host": "wurtzite ZnO", "formula": "ZnO", "defect": "Al on a site of Zn paired with a vacancy of Zn", "symbol": "Al_Zn–v_Zn", "method": "Plane-wave PAW DFT, in a supercell of 140 sites with one k-point away from Γ, Gaussian smearing of 0.01 eV and no symmetry, at 0 K and without vibrations, dispersion or spin–orbit coupling. The starts are the lowest form and the highest saddle of the lowest path for long-range travel that a search with elastic bands had found in r²SCAN, without strain and with an older build. That path keeps the vacancy within 4.6 Å of the guest. r²SCAN relaxed the atoms to 0.005 eV/Å without strain, and to 0.01 at each strain of the series. The saddle, to twice those forces, came from a minimum-mode search that tested its curvature and order once but not its ends, and was mostly followed by relaxations across that mode and our own Newton steps along it. HSE06 and PBEsol each moved the atoms again, without strain. Each method has its own lattice and elastic constants, and its cutoff's middle is 570 eV in r²SCAN, 510 eV in HSE06 and 510 eV in PBEsol. Each relaxed cell was searched for lower electronic states. A strained one starts from the unstrained structure and magnetic order, so another form may come lower under strain. Dipoles come from the stress less the perfect supercell's, averaged over the defect's own symmetry. Charged formation energies have Kumagai and Oba's correction, with r²SCAN's static permittivity and its slope in the strain. Their dipoles take the band edge's own slope, in place of the program's estimated offset. A barrier is a plain difference of energies.", "known_error": "This kind missed its check against measurements. The main methods missed five measured migration volumes, all small, by 93% of their mean size on average. Only one was in a host with a gap, germanium, where r²SCAN has the right sign but over twice the size. No saddle's anisotropy was checked. A migration volume can depend on the supercell's size, mostly in oxides and Ge. In r²SCAN a larger supercell changed 13 of 77 migration volumes by over 10% and 0.5 Å³, with a median of 19% among those. Ten of them were among the 32 in oxides, and two among the five in Ge.", "definitions": "Strain and stress are positive in tension. The conventional cell's a lies along x and its b in the plane of x and y, and tensors are listed as xx, yy, zz, yz, xz and xy. The elastic dipole is minus the formation energy's slope in the strain, with the atoms' chemical potentials fixed. The relaxation volume is that energy's slope in the pressure, where 1 Å³ is 6.24 meV/GPa. It's the crystal's change of volume at a fixed number of sites. An atom's listed neighbours are only its nearest, and may leave out bonds that are over about a tenth longer. So these volumes and the series leave out the new site that a vacancy's atom may take elsewhere, which its formation volume and enthalpy would include. A charged defect's values depend on where its electrons go, and have the Fermi level tied to the valence band's top unless they name the conduction band. Where a strain splits either edge, dipoles and slopes take its mean. The barrier is the saddle's energy over the lowest form's, which needn't lie beside it, and leaves out the defect's formation. The migration dipole is the saddle's less the mean over the lowest form's orientations, and a positive migration volume means that pressure raises the barrier. Under biaxial strain the crystal is a film on the named plane with a free face, and under uniaxial stress a bar along the named direction with free sides, both by linear elasticity. Slopes are for the printed orientation under each equivalent plane or direction. The series takes at each sign the one that lowers the energy most, as if the defect could turn, and does so for the form and the saddle separately, so it gives the easiest copy of this hop, which needn't be enough for long-range travel. The barrier's slopes hold only while a strain splits the lowest form's orientations by less than kT.", "notes": ["Another form lay within 0.15 eV of the lowest, and could fall below it under strain.", "This charge needn't be the stable one at a given Fermi level.", "Without strain, one such path runs only within one plane, or any equivalent one, and the search found none as low that spreads further."], "host_crystal": {"space_group": "P6_3mc", "a_b_c_Å": {"r²SCAN": [3.236, 3.236, 5.211], "HSE06": [3.249, 3.249, 5.221], "PBEsol": [3.23, 3.23, 5.213]}, "volume_per_atom_Å3": {"r²SCAN": 11.81, "HSE06": 11.94, "PBEsol": 11.77}, "bulk_modulus_GPa": {"r²SCAN": 150, "HSE06": 145, "PBEsol": 145}, "elastic_constants_in_r²SCAN_GPa": {"C11": 210, "C12": 130, "C13": 113, "C33": 222, "C44": 38, "C66": 40}, "band_gap_eV": {"r²SCAN": 1.26, "HSE06": 2.52, "PBEsol": 0.72}, "gap_under_pressure_meV_per_GPa": {"r²SCAN": 10.3, "HSE06": 16.1, "PBEsol": 9.9}}, "lowest_form": {"charge": -1, "net_spin_μB": 0, "structure_in_r²SCAN": {"point_group_within_0.1_Å": "1", "in_words": "One Al has 4 O at 1.73 to 1.81 Å, and lies on a site of Zn, which in the perfect crystal has 4 neighbours at a mean 1.97 Å. A site of Zn, which in the perfect crystal has 4 neighbours at a mean 1.97 Å, is empty, with 4 O at 2.14 to 2.30 Å from its middle. The host's other largest moves are O by 0.34 Å and O by 0.32 Å.", "nearest_atoms_Å": ["Al -1.63 -0.01 0.00", "O -0.33 -0.96 -0.63", "O -1.63 0.01 1.80", "O -1.63 1.70 -0.57", "O -3.15 -0.82 -0.56", "O 1.62 2.04 -0.67", "O 3.40 -1.03 -0.68", "O 1.62 0.01 2.30"]}, "Bader_charges_and_volumes_in_r²SCAN": "Al +2.56 e and 3.6 Å³; the perfect host's O -1.29 e and 13.1 Å³; the perfect host's Zn +1.29 e and 10.5 Å³", "elastic_dipole_eV": {"r²SCAN": [-2.6, -3.9, -4.6, 0.0, 0.1, 0.1], "HSE06": [-1.2, -2.7, -3.3, 0.1, 0.1, 0.1], "PBEsol": [-2.4, -3.6, -4.2, 0.0, 0.1, 0.1]}, "relaxation_volume_Å3": {"r²SCAN": -4.0, "HSE06": -2.7, "PBEsol": -3.7}, "relaxation_volume_with_the_Fermi_level_at_the_conduction_band_Å3": {"r²SCAN": -5.6, "HSE06": -5.3, "PBEsol": -5.3}}, "saddle": {"charge": -1, "net_spin_μB": 0, "structure_in_r²SCAN": {"point_group_within_0.1_Å": "1", "in_words": "One Al lies between the sites, with 3 O at 1.71 to 1.82 Å. A site of Zn, which in the perfect crystal has 4 neighbours at a mean 1.97 Å, is empty, with 4 O at 1.80 to 2.04 Å from its middle. A site of Zn, which in the perfect crystal has 4 neighbours at a mean 1.97 Å, is empty, with 4 O at 1.88 to 2.16 Å from its middle. The host's other largest moves are O by 0.32 Å, O by 0.31 Å and Zn by 0.30 Å.", "nearest_atoms_Å": ["Al -0.35 0.23 0.23", "O 0.06 -1.10 -0.76", "O -1.28 -0.04 1.75", "O -1.21 1.61 -0.59", "O 1.50 -0.04 1.74", "O 1.69 1.81 -0.71", "O -3.12 -1.08 -0.76", "O 3.56 -1.14 -0.81", "Zn 3.21 -0.94 2.28"]}, "Bader_charges_and_volumes_in_r²SCAN": "Al +2.55 e and 4.2 Å³", "elastic_dipole_eV": {"r²SCAN": [-12.9, -4.8, -7.2, 1.7, -1.5, 1.4], "HSE06": [-11.7, -3.2, -6.0, 2.0, -2.1, 2.1], "PBEsol": [-12.4, -4.9, -6.6, 1.6, 0.1, -0.5]}, "relaxation_volume_Å3": {"r²SCAN": -8.8, "HSE06": -7.7, "PBEsol": -8.8}, "relaxation_volume_with_the_Fermi_level_at_the_conduction_band_Å3": {"r²SCAN": -10.5, "HSE06": -10.2, "PBEsol": -10.4}}, "hop": {"largest_moves_between_its_ends": "Al by (1.6, 0.5, 0.4) Å", "barrier_eV": {"r²SCAN": 1.87, "HSE06": 2.02, "PBEsol": 1.69}, "migration_dipole_eV": {"r²SCAN": [-9.6, -1.6, -2.5, 1.7, -1.5, 1.4], "HSE06": [-9.7, -1.2, -2.7, 2.0, -2.1, 2.1], "PBEsol": [-9.4, -1.9, -2.5, 1.6, 0.1, -0.5]}, "migration_volume_Å3": {"r²SCAN": -4.8, "HSE06": -5.0, "PBEsol": -5.0}, "slopes_of_the_barrier": {"meV_per_%_of_biaxial_strain": {"(0 0 1)": {"r²SCAN": 86, "HSE06": 84, "PBEsol": 88}}, "meV_per_%_of_strain_under_uniaxial_stress": {"[1 0 0]": {"r²SCAN": 82, "HSE06": 84, "PBEsol": 78}, "[1 1 0]": {"r²SCAN": -25, "HSE06": -33, "PBEsol": 2}, "[0 1 0]": {"r²SCAN": 11, "HSE06": 20, "PBEsol": -11}}}, "classical_rates_with_an_assumed_prefactor_of_1e13_per_s": {"at_400_°C": {"log10_of_hops_per_s": {"r²SCAN": -1.0, "HSE06": -2.1, "PBEsol": 0.3}, "factor_at_1_GPa_of_pressure": {"r²SCAN": 1.7, "HSE06": 1.7, "PBEsol": 1.7}, "range_of_the_methods_in_decades": 2.4}}}, "agreement_of_the_methods": "Each of the defect's volumes and slopes has 3 methods. Of the 9 that aren't close to zero, they differ on the sign of 2 (the uniaxial slope for the barrier on [1 1 0] and the uniaxial slope for the barrier on [0 1 0]), and their range is a median 7% of the largest size.", "series_in_r²SCAN": {"hydrostatic_pressure": {"volume_change_%": [-1.5, 0.0, 1.5], "pressure_GPa": [2.33, 0.0, -2.17], "lowest_form": {"mean_distance_from_Al_to_its_4_nearest_O_Å": [1.778, 1.784, 1.791], "mean_distance_from_an_empty_site_of_Zn_to_its_neighbours_Å": [2.169, 2.219, 2.267]}, "saddle": {"mean_distance_from_Al_to_its_3_nearest_O_Å": [1.765, 1.776, 1.786], "mean_distance_from_an_empty_site_of_Zn_to_its_neighbours_Å": [1.949, 1.972, 1.997]}, "barrier_eV": [1.8, 1.872, 1.939]}, "biaxial_strain_on_(0 0 1)": {"strain_%": [-2.0, -1.0, 0.0, 1.0, 2.0], "stress_GPa": [-4.6, -2.27, 0.0, 2.19, 4.27], "volume_change_per_unit_strain": 0.98, "lowest_form": {"mean_distance_from_Al_to_its_4_nearest_O_Å": [1.777, 1.781, 1.784, 1.788, 1.793], "mean_distance_from_an_empty_site_of_Zn_to_its_neighbours_Å": [2.144, 2.179, 2.219, 2.263, 2.3]}, "saddle": {"mean_distance_from_Al_to_its_3_nearest_O_Å": [1.766, 1.77, 1.776, 1.779, 1.782], "mean_distance_from_an_empty_site_of_Zn_to_its_neighbours_Å": [1.938, 1.956, 1.972, 1.993, 2.014]}, "barrier_eV": [1.689, 1.777, 1.872, 1.958, 2.041]}, "uniaxial_stress_along_[1 0 0]_unless_another_is_named": {"strain_%": [-1.0, 0.0, 1.0], "stress_GPa": [-1.21, 0.0, 1.18], "volume_change_per_unit_strain": 0.26, "lowest_form": {"direction": ["[0 1 0]", null, "[1 0 0]"], "mean_distance_from_Al_to_its_4_nearest_O_Å": [1.783, 1.784, 1.785], "mean_distance_from_an_empty_site_of_Zn_to_its_neighbours_Å": [2.209, 2.219, 2.232]}, "saddle": {"direction": ["[1 0 0]", null, "[1 1 0]"], "mean_distance_from_Al_to_its_3_nearest_O_Å": [1.774, 1.776, 1.77], "mean_distance_from_an_empty_site_of_Zn_to_its_neighbours_Å": [1.966, 1.972, 1.983]}, "barrier_eV": [1.797, 1.872, 1.849]}}, "run_times": ["r²SCAN relaxation and search for lower states of the perfect supercell, in the DFT code (140 atoms): 112 s on 8 vCPUs (AMD EPYC).", "r²SCAN relaxation and search for lower states, in the DFT code (139 atoms): 130 s on 8 vCPUs (AMD EPYC).", "r²SCAN relaxations and searches for lower states under strain of the perfect supercell, in the DFT code, 5 runs (140 atoms): 156 to 310 s each on 8 vCPUs (AMD EPYC).", "r²SCAN relaxations and searches for lower states under strain, in the DFT code (139 atoms): 2,416 s on 8 vCPUs (Intel Xeon).", "r²SCAN saddle search and search for lower states, in the DFT code (139 atoms): 559 s on 8 vCPUs (AMD EPYC).", "r²SCAN saddle searches and searches for lower states under strain, in the DFT code (139 atoms): 4,275 s on 8 vCPUs (Intel Xeon).", "HSE06 relaxation and search for lower states of the perfect supercell, in the DFT code (140 atoms): 24 s on one H200.", "HSE06 relaxation and search for lower states, in the DFT code (139 atoms): 23 s on one H200.", "HSE06 saddle search and search for lower states, in the DFT code (139 atoms): 26 s on one H200.", "PBEsol relaxation and search for lower states of the perfect supercell, in the DFT code (140 atoms): 54 s on 8 vCPUs (AMD EPYC).", "PBEsol relaxation and search for lower states, in the DFT code (139 atoms): 72 s on 8 vCPUs (AMD EPYC).", "PBEsol saddle search and search for lower states, in the DFT code (139 atoms): 494 s on 8 vCPUs (Intel Xeon)."]}